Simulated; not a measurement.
{"formula": "KHF2", "space_group": "I4/mcm", "property": "point defect", "of": {"defect": "K vacancy"}, "method": {"name": "HSE06 supercell at one k-point, with the atoms held where r²SCAN left them after a search in PBEsol, and corrected for its size", "program": "VASP 6.6.1, with our DFT code for the band gap and the permittivities, and pydefect 0.10.1 for the correction", "known_error": "This sort of defect wasn't checked systematically, but donors' levels deeper than 0.1 eV were 0.3 eV from measured ones on average, and anion vacancies' 0.5 eV; it binds localised holes less deeply than our study in r²SCAN, by up to 2 eV in the widest gaps."}, "notes": ["Charges from +1 to −1 were calculated, in a supercell of 64 atoms whose images lie 10.4 Å apart. There, at one mean-value k-point, away from Γ, VASP relaxed five defect structures with PBEsol, and then, with r²SCAN, the best at each charge that the defect held. A relaxation stops, often at its first step in the second functional, once it is predicted to gain under 4 meV more in the first or 8 meV in the second, and that gain is counted. One that runs out of steps may have up to 50 meV left. The size correction (after Kumagai and Oba) uses a static permittivity of 4.5 to 6.9 by axis.", "Only the nearest neighbours are listed, so longer bonds may be left out.", "The remaining notes are on the crystal's structure and ground state.", "The gap of a halide in r²SCAN is typically 25 to 35% too narrow, by our tests."], "caution": "Some of these results are doubtful; see the notes after them.", "values": {"host_band_gap_eV": 9.4, "stable_charges": [0, -1], "further_charges_may_be_stable": true, "transition_levels": [{"charges": "0/-1", "above_valence_band_eV": 1.3, "below_conduction_band_eV": 8.1}]}, "structure": {"cell": {"a": 5.615, "c": 6.731}, "sites": [["K", "4a", 0, 0, 0.25], ["H", "4d", 0, 0.5, 0], ["F", "8h", 0.1434, 0.6434, 0]], "relaxed_in": "r²SCAN", "starting_structure": "a measured one from the Crystallography Open Database"}, "ground_state": {"method": "r²SCAN", "program": "our DFT code", "energy_above_hull_meV_per_atom": 0, "magnetic_order": "none"}, "notes_on_the_results": {"notes": ["VASP then ran HSE06 on two of the defect's structures and on the perfect cell, with the atoms held. Those are the states that were stable in r²SCAN or might become so, and the hybrid hasn't tested any other charge. The valence-band top is the perfect cell's highest level, moved by r²SCAN's step from its k-point to the true top, and the gap of 9.4 eV is HSE06's by our DFT code.", "As the Fermi level rises through the gap, the defect's charge goes from 0 to −1. (0/−1) lies 1.30 eV above the valence-band top and 8.10 eV below the conduction-band bottom. No positive state was found to be stable in the gap (but no starting structure put a second hole into the first one's distortion).", "Counting from the valence-band top, the study from r²SCAN's energies, in the same gap, has (0/−1) at 3.03 eV. That study's energy at a charge of 0 isn't plain r²SCAN's, whose self-interaction tends to spread a carrier. The trapped hole's energy is taken from its orbital, as calculated in the same structure without that carrier.", "At a charge of −1, its 8 nearest F (at first 2.74 Å away) move about 0.15 Å outwards, and its 8 nearest H (at first 3.27 Å away) move about 0.05 Å outwards. At a charge of 0, with one unpaired electron and 97% of the atoms' spin on two F, one F atom nearby moves 1.7 Å towards the site, and then has 1 H at 1.38 Å.", "At a charge of 0, HSE06 leaves a force of 0.7 eV/Å, net of any in the perfect cell, on an atom, so that state might gain up to some tenths of an eV by relaxing. With self-interaction taken out, the study in r²SCAN traps a hole 3.03 eV from the valence-band top, at a charge of 0. Methods can differ by half an eV or more on such a carrier, even on one structure.", "HSE06 often makes so wide a gap too narrow, by a few tenths of an eV or, in the widest, by over 2 eV, so levels may lie further from one edge or both than is given, and one just inside the true gap may be missed."]}, "run_times": {"this_property": ["Our DFT code, r²SCAN single point (8 atoms, 5×5×5 k-mesh): 5 s on 4 vCPUs (AMD EPYC).", "Our DFT code, HSE06 single point with band energies, 2 runs (8 atoms, 75 k-points): 11 s (bands at 1 k-point) and 13 s (bands at 2 k-points) on 16 vCPUs (AMD EPYC).", "Our DFT code, r²SCAN single point with band energies (8 atoms, 6×6×6 k-mesh, bands at 4 k-points): 6 s on 4 vCPUs (AMD EPYC).", "Our DFT code, r²SCAN DFPT Γ-point phonons, permittivity and Born charges with their ground state (8 atoms, 5×5×5 k-mesh, further k-points of its own for the field's response): 14 s on 16 vCPUs (AMD EPYC).", "pydefect, finite-size charge corrections, 9 runs: 2 to 3 s each on 4 vCPUs (AMD EPYC), summing to 21 s.", "Its runs, timed or not, include those on the perfect crystal, and the semilocal search for the defect's structures."]}}